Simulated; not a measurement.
{"formula": "BaLa2Te4", "space_group": "Cmcm", "property": "band gap under pressure", "method": {"name": "r²SCAN+rVV10, from cells of slightly less and more volume with the shape and atoms relaxed, at 0 K", "program": "dft", "known_error": "In our tests of r²SCAN on nine mostly stiff crystals without moments, the gap's dE/d ln V was on average 1.0 eV from the measured one and its dE/dP 7 meV per GPa, though a soft crystal's error per GPa can be many times that."}, "notes": ["The slopes leave out spin–orbit coupling, which can change them.", "The remaining notes are on the crystal's structure and ground state.", "Without spin–orbit coupling, a narrow gap in r²SCAN+rVV10 of a compound of Sb, Te, Hg or Tl can be too wide as well as too narrow.", "With spin–orbit coupling a gap in r²SCAN+rVV10 is usually too narrow, so it needn't be nearer the real one than the gap without."], "values": {"gap_slope_with_pressure_meV_per_GPa": -76.4, "gap_slope_with_log_volume_eV": 2.98, "least_direct_gap_slope_with_log_volume_eV": 2.76, "hydrostatic_bulk_modulus_GPa": 39.0}, "structure": {"cell": {"a": 4.644, "b": 15.161, "c": 15.645}, "sites": [["Ba", "4c", 0, 0.1117, 0.25], ["La", "8f", 0, 0.3654, 0.0671], ["Te", "4a", 0, 0, 0], ["Te", "4c", 0, 0.4468, 0.25], ["Te", "8f", 0, 0.2707, 0.6182]], "relaxed_in": "r²SCAN+rVV10", "starting_structure": "a calculated one from the Alexandria database"}, "ground_state": {"method": "r²SCAN+rVV10", "program": "dft", "energy_above_hull_meV_per_atom": 46, "band_gap_eV": 1.07, "band_gap_with_spin_orbit_eV": 0.88, "magnetic_order": "none"}, "notes_on_the_results": {"notes": ["With 2% less and more volume (steps of 0.02 in ln V), and the shape and atoms relaxed, the pressure changes by +0.81 and −0.75 GPa, which is a bulk modulus of 39.0 GPa. Each 1% of volume changes a by 0.27%, b by 0.34% and c by 0.39%.", "The r²SCAN+rVV10 gap changes by −61 meV when squeezed and by +58 meV when stretched, so dE/d ln V is 2.98 eV and dE/dP is −76.4 meV per GPa.", "The least direct gap changes by −57 meV when squeezed and by +53 meV when stretched, so its dE/d ln V is 2.76 eV and its dE/dP is −70.7 meV per GPa.", "The remaining notes are on the crystal's structure and ground state.", "The crystal lies 46 meV per atom above another structure of this formula, one built by analogy in space group I-42d."]}, "run_times": {"this_property": ["r²SCAN+rVV10 relaxation in a fixed cell, 6 runs (14 atoms, 80 k-points): from 12 s (1 step) to 41 s (4 steps) on 16 vCPUs, summing to 2.9 min.", "r²SCAN+rVV10 single point with band energies, 3 runs (14 atoms, 24 k-points): from 12 s (bands at 33 k-points) to 20 s (bands at 37 k-points) on 16 vCPUs (Intel Xeon), summing to 44 s.", "Together these used 58 vCPU-minutes."]}}